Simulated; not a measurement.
{"formula": "Ba2Se3", "space_group": "Cmc2_1", "property": "phonon spectrum", "method": {"name": "harmonic phonons by finite displacements in r²SCAN+rVV10", "program": "The DFT code for the forces and phonopy 4.13 for the interpolation, with our own scripts for the force constants and sums", "known_error": "In our tests of r²SCAN on insulators without moments, the highest optical frequency at Γ, without any longitudinal shift, was typically 1.3% from the measured one (91 crystals) and the entropy at 298 K 1.2% (62), with nine in ten within about 6 and 4%, but one soft polar mode was 30% too low."}, "notes": ["The force constants are from frozen waves at 6 distinct wavevectors, on a superlattice that is at least 12 Å across.", "The LO–TO splitting is from Born charges and ε∞ found by perturbation theory with r²SCAN.", "The optical frequencies at Γ are without the shift of the longitudinal modes.", "The sums over the modes are given whether or not the crystal survives to each temperature, and leave out anharmonicity and thermal expansion.", "An instability between the calculated wavevectors could be missed, as could a weak one to a uniform strain.", "The Debye temperature is that of a Debye spectrum with the same mean frequency, and can lie far from the usual one, which rests on the sound waves.", "The dispersion's lines are in the reciprocal axes of the conventional cell, and run from Γ up to the wave that doubles the primitive cell. A point with * is interpolated, which is least sure for the lowest branches, and can make a real mode imaginary. At ζ = 0 the longitudinal modes have their shift for that direction.", "Wavevectors q are in the reciprocal axes of the conventional cell.", "The remaining notes are on the crystal's structure and ground state.", "The gap in r²SCAN+rVV10 is typically 20 to 30% too narrow, by our tests."], "caution": "The crystal's structure or ground state is in some doubt; see the notes after the results.", "structure": {"cell": {"a": 8.543, "b": 9.035, "c": 8.46}, "sites": [["Ba", "8b", 0.2421, 0.1344, 0], ["Se", "4a", 0, 0.098, 0.3135], ["Se", "4a", 0, 0.2827, 0.7545], ["Se", "4a", 0, 0.4439, 0.227]], "relaxed_in": "r²SCAN+rVV10", "starting_structure": "a calculated one from the Alexandria database"}, "values": {"has_imaginary_modes": false, "highest_frequency_cm-1": 213, "optical_frequencies_at_gamma_cm-1": [34, 40, 52, 54, 61, 68, 72, 73, 74, 82, 82, 86, 95, 98, 98, 114, 121, 123, 129, 132, 139, 145, 147, 151, 162, 204, 210], "highest_longitudinal_frequency_at_gamma_cm-1": 213, "frequencies_at_zone_boundary_cm-1": {"q = (1, 0, 1/2)": [18, 18, 34, 34, 48, 48, 52, 52, 77, 77, 77, 77, 91, 91, 100, 100, 100, 100, 110, 110, 128, 128, 131, 131, 148, 148, 155, 155, 208, 208], "q = (1, 0, 0)": [20, 29, 36, 38, 44, 53, 57, 61, 63, 66, 76, 76, 84, 90, 90, 92, 100, 106, 112, 120, 126, 130, 132, 137, 147, 148, 152, 161, 206, 209], "q = (1/2, 1/2, 0)": [25, 37, 43, 44, 54, 55, 62, 63, 65, 72, 78, 78, 86, 87, 94, 95, 99, 111, 116, 120, 125, 130, 132, 138, 145, 149, 158, 160, 206, 209], "q = (0, 0, 1/2)": [26, 26, 42, 42, 43, 43, 63, 63, 67, 67, 74, 74, 81, 81, 85, 85, 98, 98, 113, 113, 127, 127, 141, 141, 155, 155, 165, 165, 209, 209], "q = (1/2, 1/2, 1/2)": [37, 37, 45, 45, 51, 51, 56, 56, 64, 64, 75, 75, 92, 92, 97, 97, 112, 112, 121, 121, 125, 125, 131, 131, 144, 144, 159, 159, 207, 207]}, "dispersion_cm-1": {"(ζ, 0, 0)": {"ζ = 0": [0, 0, 0, 34, 40, 52, 54, 63, 68, 72, 73, 74, 82, 82, 86, 95, 98, 112, 114, 121, 123, 132, 139, 145, 147, 150, 151, 184, 204, 210], "ζ = 1/2*": [20, 28, 30, 41, 47, 54, 57, 63, 66, 76, 77, 88, 89, 93, 93, 95, 101, 106, 114, 117, 122, 129, 130, 144, 147, 148, 158, 175, 206, 208], "ζ = 1": [20, 29, 36, 38, 44, 53, 57, 61, 63, 66, 76, 76, 84, 90, 90, 92, 100, 106, 112, 120, 126, 130, 132, 137, 147, 148, 152, 161, 206, 209]}, "(0, ζ, 0)": {"ζ = 0": [0, 0, 0, 38, 40, 52, 54, 61, 68, 72, 73, 79, 82, 86, 95, 98, 98, 105, 121, 123, 128, 129, 136, 139, 147, 148, 151, 162, 205, 210], "ζ = 1/2*": [17, 22, 31, 41, 49, 49, 53, 58, 60, 65, 74, 84, 85, 88, 93, 95, 105, 110, 118, 123, 124, 126, 129, 136, 142, 147, 155, 160, 204, 209], "ζ = 1": [20, 29, 36, 38, 44, 53, 57, 61, 63, 66, 76, 76, 84, 90, 90, 92, 100, 106, 112, 120, 126, 130, 132, 137, 147, 148, 152, 161, 206, 209]}, "(0, 0, ζ)": {"ζ = 0": [0, 0, 0, 34, 40, 52, 54, 61, 68, 72, 73, 74, 82, 86, 87, 95, 98, 101, 114, 123, 129, 132, 139, 145, 145, 147, 162, 171, 204, 213], "ζ = 1/4*": [14, 24, 35, 36, 38, 50, 51, 61, 67, 72, 73, 75, 80, 82, 85, 97, 98, 105, 105, 121, 124, 128, 140, 144, 149, 155, 160, 169, 206, 212], "ζ = 1/2": [26, 26, 42, 42, 43, 43, 63, 63, 67, 67, 74, 74, 81, 81, 85, 85, 98, 98, 113, 113, 127, 127, 141, 141, 155, 155, 165, 165, 209, 209]}}, "density_of_states": {"bin_width_cm-1": 20, "percent_of_modes": [1, 10, 14, 14, 16, 11, 14, 13, 2, 0, 7]}, "mean_frequency_cm-1": 100, "mean_frequency_by_element_cm-1": {"Ba": 81, "Se": 113}, "debye_temperature_of_the_mean_frequency_K": 192, "widest_gap_cm-1": 20, "branch_groups": [{"branches": 28, "range_cm-1": [0, 184], "kinetic_energy_percent": {"Se": 57, "Ba": 43}}, {"branches": 2, "range_cm-1": [204, 213], "kinetic_energy_percent": {"Se": 97}}], "zero_point_energy_meV_per_atom": 18.6, "vibrational_free_energy_meV_per_atom": {"50 K": 17, "100 K": 8, "200 K": -23, "298 K": -66, "600 K": -242, "1000 K": -537}, "vibrational_entropy_J_per_K_mol_atoms": {"50 K": 9.6, "100 K": 21.7, "200 K": 37.2, "298 K": 46.8, "600 K": 64.1, "1000 K": 76.8}, "isochoric_heat_capacity_J_per_K_mol_atoms": {"50 K": 13.7, "100 K": 20.6, "200 K": 23.7, "298 K": 24.4, "600 K": 24.8, "1000 K": 24.9}, "isochoric_specific_heat_at_298_K_J_per_g_K": 0.238, "mean_on_site_force_constant_N_per_m": {"Ba": 65, "Se": 71}, "rms_displacement_along_one_axis_at_298_K_Å": {"Ba": 0.137, "Se": 0.145}, "rms_displacement_along_one_axis_at_0_K_Å": {"Ba": 0.045, "Se": 0.051}, "rms_displacement_by_axis_at_298_K_Å": {"Ba": {"a": 0.119, "b": 0.163, "c": 0.125}, "Se": {"a": 0.119, "b": 0.181, "c": 0.129}}}, "ground_state": {"method": "r²SCAN+rVV10", "program": "dft", "energy_above_hull_meV_per_atom": 85, "magnetic_order": "none"}, "notes_on_the_results": {"notes": ["The zone's boundary is listed only where a wave doubles the cell. The softest mode there has 83% of its kinetic energy on Ba and 17% on Se. Ba moves furthest.", "The remaining notes are on the crystal's structure and ground state.", "Another structure of this formula, one from Alexandria in space group P-1, lies 15 meV per atom below the crystal."]}, "run_times": {"this_property": ["r²SCAN+rVV10 single point (10 atoms, 64 k-points): 21 s on 4 vCPUs (Intel Xeon).", "r²SCAN+rVV10 single point, 75 runs: from 6 s (10 atoms, 64 k-points) to 55 s (20 atoms, 32 k-points) on 16 vCPUs, summing to 32 min.", "r²SCAN DFPT permittivity and Born charges with their ground state (10 atoms, 60 k-points, 245-point k-mesh for the density and further k-points of its own for the field's response): 3.4 min on 16 vCPUs (Intel Xeon).", "phonopy, phonon spectrum and thermal properties from given force constants (10 atoms): 1 s on 4 vCPUs (AMD EPYC).", "phonopy, phonon density of states from given force constants (10 atoms): 1 s on 4 vCPUs (AMD EPYC).", "phonopy, phonon dispersion from given force constants (10 atoms): 1 s on 4 vCPUs (AMD EPYC).", "Together these used 9.5 vCPU-hours."]}}